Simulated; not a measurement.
{"formula": "Bi2W2O9", "space_group": "Pbcn", "property": "pair of antisites", "of": {"defect": "Bi and W on each other's sites", "charge": 0}, "method": {"name": "r²SCAN supercell, relaxed in a fixed cell", "program": "dft", "known_error": "It wasn't checked against measurement; in our tests larger cells changed it by up to 0.52 eV, and may change it by more where the two atoms aren't neighbours or leave their sites."}, "notes": ["Two nearby atoms of unlike elements, from among Bi and W, were exchanged in a supercell of 208 atoms that repeats every 10.9 Å, and all atoms were relaxed in the fixed cell.", "Only the neutral defect was calculated, though in a crystal with a gap a charged one may cost less.", "The values leave out spin–orbit coupling."], "values": {"energy_to_exchange_two_nearby_atoms_eV": 2.72}, "structure": {"cell": {"a": 23.836, "b": 5.436, "c": 5.458}, "sites": [["Bi", "8d", 0.1963, 0.2282, 0.1342], ["W", "8d", 0.0764, 0.2543, 0.6666], ["O", "4c", 0, 0.6911, 0.25], ["O", "8d", 0.0655, 0.0424, 0.4254], ["O", "8d", 0.0879, 0.4694, 0.9937], ["O", "8d", 0.1515, 0.1809, 0.7268], ["O", "8d", 0.2498, 0.012, 0.4141]], "relaxed_in": "r²SCAN", "starting_structure": "a measured one from the Crystallography Open Database"}, "ground_state": {"method": "r²SCAN", "program": "dft", "energy_above_hull_meV_per_atom": 0, "magnetic_order": "none"}, "notes_on_the_results": {"notes": ["The cheapest pair is Bi–W (3.88 Å), whose exchange takes 2.72 eV.", "The mean distance to the atoms that were nearest to each site goes from 2.25 to 1.88 Å with W on Bi's site (3 O) and from 1.83 to 2.34 Å with Bi on W's site (4 O, which end at 2.10 to 2.91 Å). Those atoms are each site's nearest before the swap, and needn't be so afterwards. The distances that shorten by 0.4 Å or more, to under 3.6 Å, are 1 O–W from 2.52 to 1.70 Å, 1 O–W from 2.31 to 1.90 Å, 1 O–W from 2.52 to 1.99 Å, 1 Bi–O from 3.00 to 2.50 Å, 1 O–W from 3.70 to 2.82 Å, 1 Bi–O from 3.42 to 2.96 Å and 8 more, which may include new bonds. In all, 1 W and 1 O move by 0.9 to 2.1 Å.", "The crystal's gap in r²SCAN is 2.82 eV, and the swap leaves no level deep in it, and no free electrons or holes. Its filled levels lie up to about 0.3 eV above the valence band.", "A learned potential (PET-OMat) finds the crystal itself ready to distort, which may be its own error, so DFT started from the undistorted crystal. Other minima weren't looked for, and one may be lower. Also relaxed: another Bi–W (3.88 Å), at the same energy; Bi–W (3.83 Å), 0.30 eV higher; another Bi–W (3.83 Å), 0.30 eV higher; Bi–W (4.01 Å), 0.76 eV higher; another Bi–W (4.01 Å), 0.76 eV higher; Bi–W (4.08 Å), 1.63 eV higher; another Bi–W (4.08 Å), 1.63 eV higher; Bi–W (5.42 Å), 1.81 eV higher; another Bi–W (5.42 Å), 1.81 eV higher.", "The remaining notes are on the crystal's structure and ground state.", "The crystal's relaxation began in space group Pna2_1 with 52 atoms in the primitive cell, and ended within 0.03 Å of the higher symmetry of space group Pbcn.", "Without spin–orbit coupling, a wide gap in r²SCAN of an oxide of Bi is typically within about 10% of the measured edge of absorption."]}, "run_times": {"this_property": ["Choice of a supercell: 1 s on 16 vCPUs (AMD EPYC).", "The learned potential PET-OMat, relaxations of a supercell with an antisite pair (208 atoms, 10 defect positions): 7.5 min on 16 vCPUs (AMD EPYC).", "r²SCAN relaxation in a fixed cell, 11 runs (208 atoms, 3 k-points): from 4.8 min (11 steps) to 19 min (21 steps) on 16 vCPUs (Intel Xeon), summing to 2.4 h.", "r²SCAN single point, 23 runs: from 37 s (52 atoms, 48 k-points) to 9.7 min (208 atoms, 12 k-points) on 16 vCPUs, summing to 79 min.", "r²SCAN single point (52 atoms, 12 k-points): 56 s on 4 vCPUs (Intel Xeon).", "Together these used 61 vCPU-hours.", "Its runs, timed or not, include those on the perfect crystal."]}}